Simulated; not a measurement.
{"formula": "BaLa2In2Se7", "space_group": "Pbam", "property": "spin–orbit splittings at the band edges", "method": {"name": "r²SCAN with spin–orbit coupling", "program": "dft", "known_error": "In our tests on 11 semiconductors with no atom heavier than tellurium, r²SCAN's split-off energies were typically 5% under the measured ones (in Carrier and Wei, arXiv:cond-mat/0403409), while its gaps are usually too narrow, and its spin splittings have had only one test against measurement (Sakano et al., arXiv:1205.3005)."}, "notes": ["The bands, and so the gap, were made self-consistent with spin–orbit coupling, with no atom moved.", "The crystal has an inversion, which with time reversal keeps every level twofold, so no band's spins are split.", "The remaining notes are on the crystal's structure and ground state.", "The gap in r²SCAN+rVV10 is typically 20 to 30% too narrow, by our tests."], "values": {"r²SCAN_gap_without_the_coupling_eV": 1.19, "r²SCAN_gap_with_the_coupling_eV": 1.13, "valence_top_at": "Γ", "conduction_bottom_at": "Γ", "valence_spin_splitting_meV": 0, "valence_spin_splitting_coefficient_α_eV_Å": 0, "conduction_spin_splitting_meV": 0, "conduction_spin_splitting_coefficient_α_eV_Å": 0}, "structure": {"cell": {"a": 12.138, "b": 12.955, "c": 4.207}, "sites": [["Ba", "2a", 0, 0, 0], ["La", "4g", 0.1184, 0.3566, 0], ["In", "4h", 0.2132, 0.6207, 0.5], ["Se", "2d", 0, 0.5, 0.5], ["Se", "4g", 0.1409, 0.717, 0], ["Se", "4h", 0.08, 0.1939, 0.5], ["Se", "4h", 0.2109, 0.9344, 0.5]], "relaxed_in": "r²SCAN+rVV10", "starting_structure": "a calculated one from the Open Quantum Materials Database"}, "ground_state": {"method": "r²SCAN+rVV10", "program": "dft", "energy_above_hull_meV_per_atom": 0, "magnetic_order": "none"}, "notes_on_the_results": {"notes": ["Without the coupling, neither edge is a threefold level that lies clear of the other bands, so no split-off energy is given."]}, "run_times": {"this_property": ["r²SCAN single point (24 atoms, 20 k-points): 43 s on 4 vCPUs (Intel Xeon).", "r²SCAN single point (24 atoms, 81 k-points): 14 s on 16 vCPUs (AMD EPYC).", "r²SCAN single point with band energies (24 atoms, 20 k-points, bands at 54 k-points): 23 s on 16 vCPUs (AMD EPYC).", "r²SCAN single point with band energies (24 atoms, 20 k-points, bands at 4 k-points): 41 s on 4 vCPUs (Intel Xeon).", "r²SCAN+SOC single point with band energies (24 atoms, 20 k-points, with a search for the band edges over many further k-points): 44 s on 16 vCPUs (AMD EPYC).", "Together these used 27 vCPU-minutes."]}}